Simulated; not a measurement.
{"formula": "Lu2Ge2O7", "space_group": "P-1", "property": "point defect", "of": {"defect": "Mg on Lu's site", "site": ["Lu", "2i", 0.2313, 0.4462, 0.2434]}, "method": {"name": "r²SCAN supercell at one k-point, searched from several starting structures in PBEsol, relaxed in VASP, given its energies by single points in our DFT code, corrected for its size, and set against HSE06's band edges", "program": "VASP 6.6.1 for the supercells' structures, with our DFT code for their energies, our DFT code for the band edges and the permittivity, and pydefect 0.10.1 for the correction", "known_error": "Twenty-four acceptors' levels were 0.26 eV from measured ones on average, and mostly too deep, and localised holes were up to 0.8 eV too deep; formation energies were 0.5 eV off for Schottky and Frenkel pairs, nearly all in halides, and a like calculation of neutral oxygen vacancies was 0.8 eV off. All those tests but the oxygen vacancies' had VASP's energies for the supercells, and not our DFT code's. The cells weren't relaxed again in our DFT code, which would usually change the energies only slightly. A capture's relaxation and emission peak are more sensitive to that."}, "notes": ["The remaining notes are on the crystal's structure and ground state.", "The gap in r²SCAN is typically 20 to 30% too narrow, by our tests."], "caution": "Some of these results are doubtful; see the notes after them.", "structure": {"cell": {"a": 6.583, "b": 6.795, "c": 6.824, "alpha": 83.87, "beta": 63.16, "gamma": 82.19}, "sites": [["Lu", "2i", 0.2313, 0.4462, 0.2434], ["Lu", "2i", 0.2447, 0.8444, 0.8366], ["Ge", "2i", 0.2302, 0.9387, 0.3514], ["Ge", "2i", 0.298, 0.3336, 0.7299], ["O", "2i", 0.0385, 0.9008, 0.6403], ["O", "2i", 0.1369, 0.1613, 0.9271], ["O", "2i", 0.1435, 0.4632, 0.5959], ["O", "2i", 0.2555, 0.7657, 0.1692], ["O", "2i", 0.3516, 0.5114, 0.87], ["O", "2i", 0.3921, 0.1442, 0.2453], ["O", "2i", 0.4481, 0.7937, 0.4518]], "relaxed_in": "r²SCAN", "starting_structure": "a calculated one from the Open Quantum Materials Database"}, "values": {"host_band_gap_eV": 5.3, "stable_charges": [0, -1], "further_charges_may_be_stable": true, "transition_levels": [{"charges": "0/-1", "above_valence_band_eV": 1.36, "below_conduction_band_eV": 3.94, "kind": "hole localised at the defect"}], "formation_energy_with_fermi_level_at_valence_band_top_eV": {"+1": null, "0": 1.66, "-1": 3.02}, "formation_energy_with_fermi_level_in_mid_gap_eV": 0.37, "growth_for_these_energies": {"favours_the_defect": "most", "chemical_potentials_from_elements_at_0_K_eV": {"Mg": -5.2, "Lu": -8.27}, "in_equilibrium_with": ["the phases into which the crystal would decompose, in its place", "O₂ gas at 1000 K and 1 bar", "solid GeO₂ from the Materials Project", "solid Lu₆Ge₄O₁₇ from the Materials Project", "solid MgGeO₃ from the Materials Project"]}, "unpaired_electrons": {"0": 1, "-1": 0}, "capture_of_a_carrier": {"charge_before": 0, "captures": "electron", "zero_phonon_line_eV": 3.94, "relaxation_energy_eV": 1.21, "mean_phonon_energy_meV": 57, "huang_rhys_factor": 21.4, "classical_barrier_to_nonradiative_capture_eV": 1.54, "emission_peak_if_radiative_eV": 2.73, "emission_width_at_300_K_eV": 0.69}}, "ground_state": {"method": "r²SCAN", "program": "our DFT code", "energy_above_hull_meV_per_atom": 46, "magnetic_order": "none"}, "notes_on_the_results": {"notes": ["Charges from +3 to −1 were calculated, in a supercell of 88 atoms whose images lie 9.9 Å apart. There, at one mean-value k-point, away from Γ, VASP relaxed 16 defect structures with PBEsol, and then, with r²SCAN, the best at each charge that the defect held. A relaxation stops, often at its first step in the second functional, once it is predicted to gain under 4 meV more in the first or 8 meV in the second, and that gain is counted. One that runs out of steps may have up to 50 meV left. The size correction (after Kumagai and Oba) uses a static permittivity of 11.0 to 14.9 by axis. Of two sites it is on the one that is lowest at a charge of −1, by 0.46 eV in PBEsol. Its other charges were started only there, and on another site its levels may differ.", "Aligned by the mean electrostatic potential, HSE06's valence-band top lies 0.82 eV below r²SCAN's, and its conduction-band bottom 0.33 eV above r²SCAN's, whose gap is 4.15 eV with the supercell's settings. Unless it is said below, a deep level stays put while those edges move, so its depth changes by that edge's shift.", "The formation energies and levels are from single points in our DFT code with r²SCAN, at the same k-point, on the structures that VASP relaxed: the perfect cell's and the defect's at charges of +2, +1, 0 and −1, and also as the trapped hole distorts it. The elements' energies are our DFT code's too, as the chemical potentials are. The structures, the spins, the orbitals that decide which states count and the relaxation that follows a capture are VASP's. So are r²SCAN's own gap and band edges above, and the energy by which the perfect crystal traps a carrier, which therefore compares only roughly with the energies here.", "At the level (0/−1) the hole is localised on a single O (one with 1 Ge, 1 Lu and 1 Mg neighbours). Its energy is taken from the orbital that it empties, in the distorted cell with that orbital filled, since r²SCAN would spread it out, and moves with the valence-band top from r²SCAN to HSE06. It isn't known whether the defect can turn positive, since no starting structure put a second hole into the first one's distortion.", "At a charge of −1, it has 6 O at 2.04 to 2.72 Å, where Lu had 6 O at 2.18 to 2.54 Å. At a charge of 0 the defect has the localised hole. 80% of its orbital is on one O. The O's bond to Ge, of 1.74 Å, lengthens by 0.09 Å, its bond to Mg, of 2.04 Å, lengthens by 0.13 Å, and its bond to Lu, of 2.27 Å, lengthens by 0.17 Å.", "At a charge of +1 it or the atoms near it can rearrange, but the best such structure that was found didn't come out stable: it has 5 O at 1.93 to 2.26 Å, where Lu had 6 O at 2.18 to 2.54 Å (of which 1 O is now 2.98 Å away), and lies 0.5 Å off the site, and one O atom has moved 2.1 Å off its site, and two O have formed a bond of 1.49 Å.", "These energies put the crystal 5 meV per atom above its competing phases of other formulas, which is within the functional's error, so it is taken as level with them, which narrows the chemical potentials' range or fixes them.", "At a charge of 0 the defect can capture an electron from the conduction-band bottom, which frees 3.94 eV. The atoms then move, by 3.3 amu^½ Å in mass-weighted distance, and give 1.21 eV to phonons, so the emission peaks at 2.73 eV. Of that relaxation, 0.36 eV is the correction for the cell's size, mostly for the ions' polarisation beyond it. The motion and its forces are only those within the cell. By the forces that set off that motion, the phonons' mean energy is 57 meV, and so the Huang–Rhys factor is 21. That makes the band 0.62 eV wide at half its height in the cold, and 0.69 eV at 300 K. The two states' parabolas cross 1.5 eV up, which is the classical barrier to capture without light. Any error in HSE06's gap passes into these energies. Stiff modes rule the phonons' mean energy, so the Huang–Rhys factor is a lower bound. In our tests in GaN, this method's emission peaks were 0.15 to 0.9 eV too low.", "By this method a hole also traps itself in the perfect crystal, by 0.93 eV, so no more than the rest of its depth binds it to the defect.", "O₂ is taken as no richer than at 1000 K and 1 bar, and all else is at 0 K. With the Fermi level less than 2.28 eV below the conduction-band bottom its energy is below zero, so it would form until it had pushed the Fermi level back.", "Only the nearest neighbours are listed, so longer bonds may be left out. HSE06 often makes so wide a gap too narrow, by a few tenths of an eV or, in the widest, by over 2 eV, so levels may lie further from one edge or both than is given, and one just inside the true gap may be missed. The edges' error also passes into the formation energies of charged states, and of those with a shallow or localised carrier.", "With two or more holes, this defect may have a lower structure than the search found, since two O atoms can then bond, and not every pair was tried. So the values that this is likeliest to change aren't given, and the others are for the structures that were found.", "The remaining notes are on the crystal's structure and ground state.", "The crystal's relaxation began in space group P1 with 22 atoms in the primitive cell, and ended within 0.03 Å of the higher symmetry of space group P-1.", "The crystal lies 46 meV per atom above another structure of this formula, one built by analogy with a form of Ho₂Ge₂O₇, in space group Fd-3m.", "Another structure of this formula, a measured one (COD 1563634) in space group P4_12_12, lies 28 meV per atom below the crystal."]}, "run_times": {"this_property": ["Our DFT code, r²SCAN single point (22 atoms, 36 k-points): 20 s on 4 vCPUs (AMD EPYC).", "Our DFT code, r²SCAN single point (22 atoms, 180 k-points): 25 s on 16 vCPUs (AMD EPYC).", "Our DFT code, HSE06 single point with band energies (22 atoms, 3×3×3 k-mesh, bands at 1 k-point): 1.9 min on 16 vCPUs (AMD EPYC).", "Our DFT code, r²SCAN single point with band energies (22 atoms, 80 k-points, bands at 4 k-points): 16 s on 16 vCPUs (AMD EPYC).", "Our DFT code, r²SCAN DFPT Γ-point phonons, permittivity and Born charges with their ground state (22 atoms, 36 k-points, further k-points of its own for the field's response): 54 s on 16 vCPUs (AMD EPYC).", "pydefect, finite-size charge corrections, 28 runs: 1 to 4 s each on 4 vCPUs, summing to 63 s.", "Our DFT code, r²SCAN single point, 6 runs (88 atoms, 1 k-point): from 71 s to 4.6 min (spin-polarised, charged cell) on 4 vCPUs (Intel Xeon), summing to 13 min.", "Our DFT code, r²SCAN single point with band energies (22 atoms, 80 k-points, bands at 14 k-points): 62 s on 4 vCPUs (Intel Xeon).", "Its runs, timed or not, include those on the perfect crystal, and any on an element, but not those behind its hull of competing phases."]}}